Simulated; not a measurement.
{"formula": "Ca4PdAu2", "space_group": "R-3m", "property": "relaxed structure and formation energy", "method": {"name": "r²SCAN", "program": "dft", "known_error": "On alloys and other crystals with few anions or none in our tests, it missed measured formation enthalpies by 0.05 eV per atom and volumes by 1.5% on average. Its competing phases and elements may have used any of our builds. Put on one zero, their energies agreed within 0.13 meV per atom in nine of ten, but about one magnetic run in fifty ended in another state."}, "notes": ["A learned potential took the relaxation's first steps, and DFT finished it. No distortion of lower symmetry was looked for, except any that an order of spins or orbitals brings, so the crystal may be unstable against one.", "The values with spin–orbit coupling rest on a further run, with no atom moved. All the others leave it out.", "The hull is built from a list of measured and predicted phases of these elements, in the same method. Most of those were relaxed by a learned potential and then loosely by DFT, which in a few left the potential's cell as it was.", "In our tests the cohesive energies of 22 transition metals missed by 0.4 eV per atom on average, and a compound carries its elements' errors in proportion.", "The states at the Fermi level are averaged over about 0.1 eV.", "A label such as Ca1 counts that element's sites, in the structure's order.", "The formation energy is relative to fcc Ca, fcc Pd (ferromagnetic in r²SCAN, unlike the real metal; the moments lower that metal by about 10 meV per Pd atom) and fcc Au.", "Our list of phases has no other structure of this formula, so none was compared."], "values": {"formation_energy_eV_per_atom": -0.692, "energy_above_hull_meV_per_atom": 44, "cohesive_energy_eV_per_atom": 3.45, "band_gap_eV": 0.0, "states_at_fermi_level_per_eV_per_atom": 0.62, "unenhanced_sommerfeld_coefficient_mJ_per_K2_per_mol_of_atoms": 1.47, "density_g_per_cm3": 6.02, "volume_Å3_per_atom": 26.03, "magnetic_order": "none", "formation_energy_with_spin_orbit_eV_per_atom": -0.699, "band_gap_with_spin_orbit_eV": 0.0, "states_at_fermi_level_with_spin_orbit_per_eV_per_atom": 0.62, "dimensions_of_bonding": 3, "is_polar": false, "nearest_neighbours_Å": {"Ca–Au": 3.07, "Ca–Pd": 3.07}, "neighbours": {"Ca1": "4 Au (3 at 3.07 and 1 at 3.14 Å), 1 Pd at 3.08 Å and 6 Ca (3 at 3.58 and 3 at 3.61 Å)", "Ca2": "3 Pd at 3.07 Å, 4 Au (1 at 3.09 and 3 at 3.10 Å) and 6 Ca (3 at 3.53 and 3 at 3.58 Å)", "Pd": "8 Ca (6 at 3.07 and 2 at 3.08 Å) and 6 Au at 3.58 Å", "Au": "8 Ca at 3.07 to 3.14 Å and 3 Pd at 3.58 Å"}, "lowest_mixture_of_other_formulas": [{"formula": "Ca3Au2", "space_group": "R-3", "share_of_atoms": 0.536, "formation_energy_eV_per_atom": -0.747, "structure_is_by_analogy": true}, {"formula": "Ca2PdAu", "space_group": "P2_1/m", "share_of_atoms": 0.286, "formation_energy_eV_per_atom": -0.785, "structure_is_from": "Alexandria"}, {"formula": "Ca3Pd2", "space_group": "R-3", "share_of_atoms": 0.179, "formation_energy_eV_per_atom": -0.621, "structure_is_from": "the Materials Project"}], "energy_above_that_mixture_meV_per_atom": 44}, "structure": {"cell": {"a": 5.033, "c": 24.916}, "sites": [["Ca", "6c", 0, 0, 0.1238], ["Ca", "6c", 0, 0, 0.3734], ["Pd", "3a", 0, 0, 0], ["Au", "6c", 0, 0, 0.2496]], "relaxed_in": "r²SCAN", "before_relaxation": {"source": "a calculated one from the Alexandria database", "space_group": "R-3m", "cell": {"a": 5.095, "c": 24.945}, "sites": [["Ca", "6c", 0, 0, 0.1234], ["Ca", "6c", 0, 0, 0.3733], ["Pd", "3a", 0, 0, 0], ["Au", "6c", 0, 0, 0.2491]]}}, "notes_on_the_results": {"notes": ["No lower state came from starting with parallel or opposed spins."]}, "run_times": {"relaxation_and_ground_state": ["The learned potential PET-MAD, first guess at the structure, which DFT may not use (7 atoms): 11 s on 4 vCPUs (AMD EPYC).", "r²SCAN single point, 11 runs: from 7 s (7 atoms, 196 k-points, light settings) to 30 s (14 atoms, 98 k-points, spin-polarised, light settings) on 4 vCPUs (AMD EPYC), summing to 2.9 min.", "r²SCAN relaxation (7 atoms, 242 k-points, 5 steps): 21 s on 4 vCPUs (AMD EPYC).", "r²SCAN single point with band energies (7 atoms, 256 k-points, bands at 150 k-points): 10 s on 16 vCPUs (AMD EPYC).", "r²SCAN single point with density of states (7 atoms, 108 k-points, 864-point k-mesh for the density of states): 16 s on 4 vCPUs (AMD EPYC).", "r²SCAN+SOC single point with density of states (7 atoms, 108 k-points, 864-point k-mesh for the density of states): 20 s on 16 vCPUs (AMD EPYC).", "Together these used 23 vCPU-minutes."]}}